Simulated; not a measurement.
{"formula": "Ag2Ga2TeSe3", "space_group": "C2", "property": "surface energy and band edges", "of": {"face": "(2 0 -1)", "terminations": ["Ag, with Se at 0.57 Å beneath it as cut", "Se, with Ga at 0.45 Å beneath it as cut"]}, "method": {"name": "r²SCAN+rVV10 on a slab, with HSE06 for the band edges that are marked so", "program": "dft", "known_error": "In our tests on ten faces, ionisation energies were on average 0.4 eV off in HSE06 and 0.8 in r²SCAN, and up to 1.1 and 1.7 too low (MgO), and seven faces' affinities 0.3 and 0.4 eV off on average, and up to 0.9 and 1.2; the surface energy is untested."}, "notes": ["The cut breaks 5.2 Ag–Se (2.65 Å), 2.6 Ag–Te (2.76 Å) and 2.6 Ga–Se (2.42 Å) bonds per nm², for the two new faces together.", "The slab's two sides differ, so its energy and stress are their means, and any pair of numbers is in the order of the terminations.", "The slab is bare and stoichiometric. A learned potential (PET-OMat) chose its cut and starting positions, from which r²SCAN+rVV10 relaxed it, with its middle held. A reconstruction may have been missed.", "The values leave out spin–orbit coupling.", "The remaining notes are on the crystal's structure and ground state.", "r²SCAN+rVV10 puts Cu's and Ag's filled d levels too high, so such a compound's gap is typically 0.6 to 1.1 eV too narrow, and can close."], "caution": "Some of these results are doubtful; see the notes after them.", "structure": {"cell": {"a": 12.629, "b": 6.01, "c": 6.144, "beta": 117.71}, "sites": [["Ag", "4c", 0.1343, 0, 0.8754], ["Ga", "4c", 0.1276, 0.4748, 0.3867], ["Te", "2a", 0, 0.7146, 0], ["Se", "2b", 0, 0.2561, 0.5], ["Se", "4c", 0.251, 0.2306, 0.286]], "relaxed_in": "r²SCAN+rVV10", "starting_structure": "a calculated one from the Materials Project", "slab": {"atoms": 32, "thickness_A": 21.3, "surface_cell": {"a": 6.01, "b": 7.11, "gamma": 65.0}}}, "values": {"mean_surface_energy_J_per_m2": 0.45, "ionisation_energy_eV": [5.36, 5.54], "electron_affinity_eV": [4.55, 4.72], "ionisation_energy_hse06_eV": [5.66, 5.86], "electron_affinity_hse06_eV": [4.29, 4.49], "mean_tensile_surface_stress_averaged_over_directions_N_per_m": 0.0, "outer_atoms_move_out_from_slab_middle_A": [{"Ag": -0.9}, {"Se": -0.17}]}, "ground_state": {"method": "r²SCAN+rVV10", "program": "dft", "energy_above_hull_meV_per_atom": 12, "magnetic_order": "none"}, "notes_on_the_results": {"notes": ["Relaxing forms new Ag–Ag bonds of 2.93 Å.", "It moves Ag atoms by up to 1.2 Å, so the values are of a face that has rearranged, and may no longer end as it was cut."]}, "run_times": {"this_property": ["The learned potential PET-OMat, first guess at the structure, which DFT may not use (8 atoms): 25 s on 4 vCPUs (Intel Xeon).", "The learned potential PET-OMat, screening and relaxations of candidate slabs, 3 runs (at most 128 atoms): from 47 s (1 face) to 3.8 min (15 faces) on 16 vCPUs (Intel Xeon), summing to 5.8 min.", "r²SCAN+rVV10 single point, 13 runs (cell with vacuum): from 18 s (24 atoms, 9 k-points) to 2.0 min (32 atoms, 25 k-points) on 16 vCPUs (Intel Xeon), summing to 14 min.", "r²SCAN+rVV10 single point, 6 runs: from 16 s (8 atoms, 175 k-points) to 3.1 min (24 atoms, 20 k-points, cell with vacuum) on 4 vCPUs (Intel Xeon), summing to 9.2 min.", "r²SCAN+rVV10 relaxation in a fixed cell (24 atoms, 16 k-points, cell with vacuum, 6 steps): 5 s on one H100 GPU.", "r²SCAN+rVV10 relaxation in a fixed cell, 6 runs (16 k-points, cell with vacuum): from 57 s (24 atoms, 5 steps) to 2.4 min (32 atoms, 5 steps) on 16 vCPUs, summing to 9.2 min.", "r²SCAN+rVV10 relaxation in a fixed cell (24 atoms, 16 k-points, cell with vacuum, 5 steps): 2.0 min on 4 vCPUs (Intel Xeon 6975P-C).", "r²SCAN+rVV10 single point with band energies, 4 runs (32 atoms, bands at 20 k-points, cell with vacuum): from 78 s (20 k-points) to 1.9 min (25 k-points) on 16 vCPUs (Intel Xeon), summing to 6.7 min.", "r²SCAN+rVV10 single point with band energies, 2 runs (8 atoms, bands at 1 k-point): 21 s (75 k-points) and 27 s (5×5×5 k-mesh) on 4 vCPUs (Intel Xeon).", "HSE06 single point with band energies (8 atoms, 75 k-points, bands at 2 k-points): 36 s on 16 vCPUs (AMD EPYC).", "HSE06 single point, 4 runs (24 atoms, 9 k-points, cell with vacuum): 74 s to 3.4 min each on 16 vCPUs (Intel Xeon), summing to 9.0 min.", "Together these used 13 vCPU-hours and 5 s of an H100.", "These runs were for 4 cuts of its faces together."]}}